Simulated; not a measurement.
{"formula": "LiBi3O4Cl2", "space_group": "Amm2", "property": "band gap", "method": {"name": "HSE06, without phonons or spin–orbit coupling, but for the values that name the coupling", "program": "dft", "known_error": "In our tests on 56 compounds of Tl, Pb or Bi, HSE06 without spin–orbit coupling missed the measured gap by 0.5 eV on average, and was usually too wide."}, "notes": ["HSE06's band edges were sought on its k-mesh, at points where the ground state's bands lie at or near their edges, and where its own levels pointed to a narrower gap. So a place that symmetry doesn't fix is usually taken from those bands, and is only rough.", "The change that spin–orbit coupling makes to the gap is from HSE06 made self-consistent with it.", "In our tests on 16 gaps under 4 eV, HSE06 with the coupling was 0.2 eV narrower than measured on average, and it can be 1 eV narrower in an ionic crystal.", "Coordinates of k are in the reciprocal axes of the conventional cell."], "values": {"band_gap_eV": 3.59, "gap_type": "indirect", "valence_top_at": "near k = (0.47, 0.57, 0.02)", "conduction_bottom_at": "Γ", "least_direct_gap_eV": 3.97, "least_direct_gap_at": "Γ", "band_gap_with_spin_orbit_eV": 3.19, "least_direct_gap_with_spin_orbit_eV": 3.7}, "structure": {"cell": {"a": 5.453, "b": 5.458, "c": 12.173}, "sites": [["Li", "2a", 0, 0, 0], ["Bi", "2a", 0, 0, 0.3543], ["Bi", "2b", 0.5, 0, 0.5451], ["Bi", "2b", 0.5, 0, 0.8576], ["O", "8f", 0.2527, 0.2463, 0.45], ["Cl", "2a", 0, 0, 0.7127], ["Cl", "2b", 0.5, 0, 0.2026]], "relaxed_in": "r²SCAN", "starting_structure": "a calculated one from the Materials Project"}, "ground_state": {"method": "r²SCAN", "program": "dft", "energy_above_hull_meV_per_atom": 6, "band_gap_eV": 3.05, "band_gap_with_spin_orbit_eV": 2.63, "magnetic_order": "none"}, "notes_on_the_results": {"notes": ["The remaining notes are on the crystal's structure and ground state.", "The crystal lies 6 meV per atom above another structure of this formula, one from the Materials Project in space group Cmcm."]}, "run_times": {"this_property": ["HSE06 single point with band energies, 2 runs (10 atoms): 13 s (3×3×3 k-mesh, bands at 3 k-points) and 21 s (36 k-points, bands at 4 k-points) on 16 vCPUs (Intel Xeon).", "HSE06+SOC single point with band energies (10 atoms, 3×3×3 k-mesh, bands at 3 k-points): 1.8 min on 16 vCPUs (Intel Xeon).", "Together these used 38 vCPU-minutes."]}}